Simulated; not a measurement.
{"formula": "BaAgAuF6", "space_group": "C2", "property": "elastic stiffness", "method": {"name": "r²SCAN, from the stresses under strains of about 1% with the atoms relaxed, at 0 K", "program": "dft", "known_error": "In our tests of r²SCAN on semiconductors and insulators without moments, the bulk modulus was typically 6% from the measured one (167 crystals), and the shear modulus 4%, mostly too high (57)."}, "notes": ["The constants are the independent ones, in Voigt's notation, with x along a and y in the plane of a and b.", "The values leave out spin–orbit coupling.", "The remaining notes are on the crystal's structure and ground state.", "r²SCAN puts Cu's and Ag's filled d levels too high, so such a compound's gap is typically 1 to 2 eV too narrow, and can close."], "caution": "Some of these results are doubtful; see the notes after them.", "values": {"bulk_modulus_GPa": null, "shear_modulus_GPa": null, "young_modulus_GPa": null, "poisson_ratio": null, "elastically_stable": null, "elastic_constants_GPa": {"C11": 89.7, "C12": 11.0, "C13": 41.8, "C22": 50.4, "C23": 14.0, "C33": 103, "C44": 0.2, "C55": 11.6, "C66": 2.4, "C15": 1.8, "C25": 1.4, "C35": 0.1, "C46": -0.3}, "density_g_per_cm3": 5.94}, "structure": {"cell": {"a": 8.049, "b": 5.783, "c": 7.74, "beta": 120.33}, "sites": [["Ag", "2a", 0, 0, 0], ["Ba", "2b", 0, 0.7014, 0.5], ["Au", "2a", 0, 0.5026, 0], ["F", "4c", 0.134, 0.9891, 0.3207], ["F", "4c", 0.1599, 0.5063, 0.8777], ["F", "4c", 0.2217, 0.5043, 0.2668]], "relaxed_in": "r²SCAN", "starting_structure": "a calculated one from the Alexandria database"}, "ground_state": {"method": "r²SCAN", "program": "dft", "energy_above_hull_meV_per_atom": 73, "magnetic_order": "none"}, "notes_on_the_results": {"notes": ["Hill's mean would give a bulk modulus of 38.4 GPa and a shear modulus of 7.8 GPa. Those may be far off, and don't count as results, since a strain in the proportions ε₄ = 1, ε₆ = 0.1 costs too little to tell whether the crystal is mechanically stable.", "The remaining notes are on the crystal's structure and ground state.", "The crystal's relaxation began in space group P1 with 9 atoms in the primitive cell, and ended within 0.03 Å of the higher symmetry of space group C2."]}, "run_times": {"this_property": ["r²SCAN relaxation in a fixed cell for the elastic constants, 13 runs (9 atoms, 420 k-points): from 20 s (1 step) to 54 s (5 steps) on 16 vCPUs (AMD EPYC), summing to 9.5 min.", "r²SCAN single point for the elastic constants (9 atoms, 420 k-points): 19 s on 16 vCPUs (AMD EPYC).", "Together these used 2.6 vCPU-hours."]}}